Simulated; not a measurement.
{"property": "core-level binding energies and their shifts (XPS)", "molecule": "SiMe3(vinyl)", "molecule_name": "vinyltrimethylsilane", "structure_from": "One conformer of a single free molecule, which r²SCAN+rVV10 in our DFT code relaxed from the learned potential OrbMol's. Some such vapours are largely dimers, and some of these compounds may never have been made.", "definition": "A binding energy is the energy that takes one electron out of that atom's core shell, with the other electrons relaxed and the nuclei held, as in the main line of an X-ray photoelectron spectrum (XPS). It counts from the vacuum level. A shift is this line less the other, so that a positive one is a higher binding energy. Its initial-state part is the change in the depth of the shell's Kohn–Sham level without a hole, and its final-state part is the rest, which is negative where the hole is better screened. Satellites, multiplets and vibrations are left out.", "method": "Plane-wave PAW DFT in VASP 6.6.1, in r²SCAN, HSE06, RPBE and PBEsol, all on that one structure, with a cutoff of 450 eV, real-space projectors, Gaussian smearing of 0.05 eV and a cube 16 Å wide, with the Coulomb kernel cut off. The PAW files are C, Si_GW and H. Each energy is the difference of two self-consistent total energies, with and without the hole (ΔSCF). The hole is spherical and has no spin, and the rest of the core is frozen. The runs have no spin. The electron leaves the molecule. With a hole the bands' fillings are held, with few or no empty bands, so VASP's warnings of too few bands and of their order are expected. The energy is minimised until a step gains under 3 meV, or for at most 40 steps (twice, if those still gain over 30), in PBEsol from the ground state's orbitals, and then in each other functional from the last one's. That aims at the state which grows out of the ground state, though where the hole pulls an empty level down, electrons can drift into it. Charges are Bader's, from critic2, and count the hole's own. They're only a rough guide to a shift, since a hole makes its atom's basin swell, and the border between two atoms of one element moves easily.", "scale": "The calculation gives only differences, so each functional is made to match one measured line of each element, which no shift depends on: C 1s at 290.84 eV in CH4 gas (as given by Wang and Chong, 2025); Si 2p3/2 at 107.1 eV in SiH4 gas (our estimate from the 107.3 eV that Ozaki et al., 2016 give for Si 2p, which we take for the doublet's centre).", "known_errors": "Our lab check was on free molecules. r²SCAN missed 90 measured shifts between two gases or two atoms of one by 0.14 eV on average, or 7% of their mean size (HSE06 by 0.16 eV, RPBE by 0.21 eV and PBEsol by 0.17 eV), and by 0.8 at most, and had the right sign in 86 of the 86 of 0.2 eV or more. That met our own marks. On the molecules by which we chose the PAW files, r²SCAN's shifts differed on average from those of all-electron PySCF, whose whole core relaxes, by 0.05 eV for C (1%; 10 molecules; 0.03 eV in the final-state part alone) and 0.18 eV for Si (7%; 6 molecules; 0.11 eV in the final-state part alone). A line also depends on its structure: bonds 0.02 Å shorter moved one molecule's Hf 4f by 0.22 eV.", "lines": [{"line": "C 1s", "atom": "C1", "which_is": "C bonded to 2 H and C", "atoms_like_it_with_itself": 1, "bond_lengths_ang": {"H": [1.09, 1.09], "C": [1.33]}, "binding_energy_eV": {"r²SCAN": 290.19, "HSE06": 290.24, "RPBE": 290.11, "PBEsol": 290.23}, "shifts": [{"from": "free CH4's C bonded to 4 H", "eV": {"r²SCAN": -0.65, "HSE06": -0.6, "RPBE": -0.73, "PBEsol": -0.61}, "initial-state_part_in_r²SCAN_eV": 0.6, "final-state_part_in_r²SCAN_eV": -1.25}], "in_r²SCAN": {"bader_charge_without_and_with_the_hole_e": [-0.2, -1.17]}}, {"line": "C 1s", "atom": "C2", "which_is": "C bonded to H, C and Si", "atoms_like_it_with_itself": 1, "bond_lengths_ang": {"H": [1.09], "C": [1.33], "Si": [1.87]}, "binding_energy_eV": {"r²SCAN": 289.75, "HSE06": 289.81, "RPBE": 289.7, "PBEsol": 289.89}, "shifts": [{"from": "free CH4's C bonded to 4 H", "eV": {"r²SCAN": -1.09, "HSE06": -1.03, "RPBE": -1.14, "PBEsol": -0.95}, "initial-state_part_in_r²SCAN_eV": 0.18, "final-state_part_in_r²SCAN_eV": -1.27}], "in_r²SCAN": {"bader_charge_without_and_with_the_hole_e": [-0.63, -1.41]}}, {"line": "Si 2p3/2", "atom": "Si3", "which_is": "Si bonded to 4 C", "atoms_like_it_with_itself": 1, "bond_lengths_ang": {"C": [1.87, 1.87, 1.87, 1.87]}, "binding_energy_eV": {"r²SCAN": 105.73, "HSE06": 105.76, "RPBE": 105.68, "PBEsol": 105.77}, "shifts": [{"from": "free SiH4's Si bonded to 4 H", "eV": {"r²SCAN": -1.37, "HSE06": -1.34, "RPBE": -1.42, "PBEsol": -1.33}, "initial-state_part_in_r²SCAN_eV": -0.7, "final-state_part_in_r²SCAN_eV": -0.67}], "in_r²SCAN": {"bader_charge_without_and_with_the_hole_e": [2.8, 1.89]}}, {"line": "C 1s", "atom": "C4", "which_is": "C bonded to 3 H and Si", "atoms_like_it_with_itself": 3, "bond_lengths_ang": {"H": [1.09, 1.09, 1.09], "Si": [1.87]}, "binding_energy_eV": {"r²SCAN": 289.73, "HSE06": 289.75, "RPBE": 289.71, "PBEsol": 289.8}, "shifts": [{"from": "free CH4's C bonded to 4 H", "eV": {"r²SCAN": -1.11, "HSE06": -1.09, "RPBE": -1.13, "PBEsol": -1.04}, "initial-state_part_in_r²SCAN_eV": -0.18, "final-state_part_in_r²SCAN_eV": -0.93}], "in_r²SCAN": {"bader_charge_without_and_with_the_hole_e": [-0.72, -1.4]}}], "agreement_of_the_functionals": {"shifts_whose_sign_they_agree_on": 4, "shifts_whose_sign_they_disagree_on": 0, "their_mean_span": "0.12 eV, or 12% of the shifts' mean size"}, "structure": {"about": "In Å. The atoms with lines are numbered.", "atoms": ["C1 0.00 0.00 0.00", "C2 -0.39 0.92 0.88", "Si3 -2.10 1.65 0.97", "C4 -2.83 1.30 2.66", "C -3.18 0.90 -0.36", "C -1.99 3.51 0.73", "H 1.01 -0.40 -0.02", "H -0.68 -0.40 -0.75", "H 0.36 1.27 1.60", "H -3.82 1.75 2.77", "H -2.19 1.71 3.46", "H -2.92 0.23 2.84", "H -3.27 -0.18 -0.24", "H -2.78 1.09 -1.35", "H -4.19 1.32 -0.32", "H -1.33 3.96 1.48", "H -1.58 3.75 -0.25", "H -2.97 3.98 0.82"]}, "run_times": ["the ground state of a molecule in VASP, in PBEsol and then RPBE and then r²SCAN and then HSE06 (18 atoms): 157 s on 16 vCPUs (AMD EPYC).", "a core hole of a molecule in VASP, in PBEsol and then RPBE and then r²SCAN and then HSE06, 4 runs (18 atoms): 128 to 288 s each on 16 vCPUs (AMD EPYC)."]}